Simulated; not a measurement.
{"formula": "TaN", "space_group": "P-6m2", "property": "dilute substitutional solute", "of": {"solute": "Y", "on_the_site_of": "Ta"}, "method": {"name": "r²SCAN supercell, relaxed in a fixed cell and corrected for its strain", "program": "dft", "known_error": "In pure non-magnetic metals, plain r²SCAN missed 22 measured heats of solution by 0.13 eV on average and up to 0.5, 32 changes of volume by 0.6 Å³ and up to 3.8, with transition metals' the worst, and 18 bindings with a vacancy by 0.07 eV and up to 0.2, and all three heats at saturation were 0.3 to 0.7 eV too high; no compound was checked."}, "notes": ["One atom of Y took the place of one of Ta in a supercell of 64 atoms that repeats every 9.7 Å, and the atoms were relaxed in the fixed cell.", "No site between the atoms was calculated. Each relaxation kept its starting symmetry, so a lower form with less would have been missed. Zero-point motion and the entropy of vibrations are left out.", "The values leave out spin–orbit coupling.", "The remaining notes are on the crystal's structure and ground state.", "A real form can lie above another if it is made at high pressure or temperature. DFT can also misrank two forms, as r²SCAN puts rutile above anatase, and hcp Co above bcc."], "structure": {"cell": {"a": 2.936, "c": 2.885}, "sites": [["Ta", "1a", 0, 0, 0], ["N", "1d", "1/3", "2/3", 0.5]], "relaxed_in": "r²SCAN", "starting_structure": "a measured one from the Crystallography Open Database"}, "values": {"replaces": "Ta", "heat_of_solution_from_its_element_eV": 0.19, "chemical_potential_of_the_replaced_atom_for_that_heat_from_its_element_eV": -1.59, "heat_of_solution_at_saturation_eV": 3.02, "change_of_volume_Å3_per_solute_atom": 5.9, "strongest_binding_with_a_neighbouring_vacancy_that_is_not_rare_at_that_chemical_potential_eV": 0.94, "that_vacancy_is_of": "Ta"}, "ground_state": {"method": "r²SCAN", "program": "dft", "energy_above_hull_meV_per_atom": 22, "magnetic_order": "none"}, "notes_on_the_results": {"notes": ["Its heat of solution on Ta is 0.19 eV, counted from hcp Y (space group P6_3/mmc, ferromagnetic in r²SCAN, unlike the real metal; the moments lower it by about 40 meV per atom). That is for the growth of the host that favours the solute most, with a chemical potential, counted from the element at 0 K, of −1.59 eV for Ta, in equilibrium with solid Ta₃N₅ from the Materials Project. At saturation the heat on Ta is 3.02 eV, with chemical potentials, counted from the elements at 0 K, of −2.21 eV for Y and −0.97 eV for Ta, in equilibrium with solid YN from the Materials Project. The higher that is, the less dissolves there. The other elements' sites weren't calculated, and may be cheaper.", "Relaxing moves the nearest atoms: 6 N by 0.09 Å outwards on average. By the cell's stress and the host's bulk modulus, each atom of Y would swell the crystal by 5.9 Å³, or 55% of a mean atom's volume. For the fixed cell's strain, 0.04 eV has been taken off its energy there. The Y itself has next to no moment. The cell has a net moment of 1.22 μB. The heat is that of this magnetic state, though a real metal may screen such moments, and the functional may overstate them.", "Its binding energy with a vacancy of Ta at 2.94 Å is 0.94 eV, so they attract. There the Y, which is on Ta, moves 0.12 Å towards the empty site. With other neighbours it is 0.92 eV for Ta at 2.88 Å and 0.92 eV for N at 2.23 Å. Each is counted from the solute and the vacancy in cells of their own, with every cell corrected for its strain. A lone vacancy takes 2.11 eV on Ta and 4.17 eV on N, in the growth for which the heat of solution is given. A kind that takes over 0.3 eV more than the cheapest is rare, and its binding doesn't count.", "The remaining notes are on the crystal's structure and ground state.", "The crystal lies 22 meV per atom above another structure of this formula, a measured one (COD 2106407) in space group P-62m."]}, "run_times": {"this_property": ["Choice of a supercell: 3 s on 16 vCPUs (Intel Xeon).", "r²SCAN single point, 3 runs (2 atoms, 6,912 k-points): 11 to 13 s each on 4 vCPUs (Intel Xeon), summing to 36 s.", "r²SCAN single point, 12 runs: from 62 s (63 atoms, 3×3×3 k-mesh, spin-polarised) to 9.9 min (63 atoms, 6×6×6 k-mesh, spin-polarised) on 16 vCPUs (AMD EPYC), summing to 39 min.", "r²SCAN relaxation in a fixed cell, 15 runs (3×3×3 k-mesh): from 36 s (64 atoms, 4 steps) to 2.1 min (63 atoms, spin-polarised, 6 steps) on 16 vCPUs (AMD EPYC), summing to 16 min.", "Together these used 15 vCPU-hours.", "Its runs, timed or not, include those on the perfect crystal, but not any shared ones behind its elements' energies and its competing phases."]}}